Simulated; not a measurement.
{"formula": "KCoIO6", "space_group": "P312", "property": "magnetic ordering temperature, exchange couplings and magnons", "method": {"name": "r²SCAN fit to collinear orders' energies, with a classical Monte Carlo", "program": "The DFT code and UppASD 6.0.2", "known_error": "On insulators in our tests, it came within a quarter of the measured ordering temperature for 8 of 17, and was mostly too high."}, "notes": ["These values belong to the calculated collinear order, which may well not be the real one, and another order would have others.", "The couplings are from the energies of collinear orders, with the relaxed crystal held. 16 runs were made, in cells of up to 36 atoms. The k-meshes have 36 to 108 points. The order's distortion, which is averaged out of the structure, is left out of these runs too. It lowers the calculated order, so the model can understate that order's stability and its ordering temperature.", "The Curie–Weiss temperature is much rougher than an ordering temperature, and can have the wrong sign where couplings compete.", "With the same couplings, quantum spins S would have mean-field and Curie–Weiss temperatures (S + 1)/S times as large as these classical ones.", "The values leave out spin–orbit coupling.", "The remaining notes are on the crystal's structure and ground state.", "r²SCAN can choose the wrong magnetic order, or give one to a crystal that really has none."], "caution": "Some of these results are doubtful; see the notes after them.", "values": {"neel_temperature_K": null}, "structure": {"cell": {"a": 4.974, "c": 6.058}, "sites": [["K", "1a", 0, 0, 0], ["Co", "1d", "1/3", "2/3", 0.5], ["I", "1f", "2/3", "1/3", 0.5], ["O", "6l", 0.0037, 0.3826, 0.6753]], "relaxed_in": "r²SCAN", "starting_structure": "a calculated one from the Open Quantum Materials Database"}, "ground_state": {"method": "r²SCAN", "program": "dft", "energy_above_hull_meV_per_atom": 15, "magnetic_order": "antiferromagnetic"}, "notes_on_the_results": {"notes": ["Those differ slightly, which adds to the error of any difference between the runs, and can by itself fail a check.", "The fit is too poor for any of the figures below to be given as a value. Such a misfit comes from couplings of more than two spins, from orbitals that are filled differently in different orders, or from longer couplings than could be fitted.", "They are fitted to E = −Σ J e·e over pairs of unit vectors, so a positive J favours parallel spins. There are 5 couplings, out to 8.6 Å, which take in those of longer bonds. Of the couplings, 4 are too small to tell from none, and taken as none. The fit misses the energies by 1.4 meV per spin, where those energies span 4.3 meV per spin. The spins are Co 1.0 μB, by the orders' net moments.", "The chief couplings in meV, each with the first atom's number of such neighbours and how their spins lie: Co–Co −0.36 (6 at 4.97 Å, 67% opposed).", "All of one atom's couplings add up to: Co +0.72 meV. In such a sum each counts as positive where it favours this order. In the model, parallel spins lie 1.4 meV per spin above this order, with the structure held.", "Cooled in UppASD, the model ends in a spiral or canted state, 0.18 meV per spin below this order. That gain is 33.3% of the cooled state's energy. In that state the Co–Co pairs at 4.97 Å that are parallel in this order have a mean cosine of −0.50, and the Co–Co pairs at 4.97 Å that are opposed in this order have a mean cosine of −0.50. The gain is under twice what the fit misses its own energies by, so it doesn't show which state is really lower.", "In a classical Monte Carlo (UppASD) the cooled state orders at 1.3 K, against 4.2 K in mean field. That state isn't the collinear order that was calculated. In one direction its order has next to no stiffness, since its layers or chains are hardly coupled or since couplings cancel, and a lone layer or chain of such spins never quite orders. So the Monte Carlo's figure is only an estimate: the temperature at which the order spreads across the finite sample that was simulated, or across one of its layers. Whether and where the real crystal orders would depend on its anisotropy and on quantum fluctuations, which are left out. The Curie–Weiss temperature is −8.3 K for these classical spins.", "The remaining notes are on the crystal's structure and ground state.", "In its magnetic order, a distortion strains the crystal by up to 0.6% and shifts atoms by up to 0.06 Å, which is averaged out in the structure that is given.", "Without a U, the gap in r²SCAN of a compound with moments on an open d shell can be several times too narrow."]}, "run_times": {"this_property": ["r²SCAN single point, 14 runs (spin-polarised): from 16 s (18 atoms, 72 k-points) to 52 s (36 atoms, 40 k-points) on 16 vCPUs (Intel Xeon), summing to 7.5 min.", "r²SCAN single point, 2 runs (18 atoms, 108 k-points, spin-polarised): 60 s to 1.7 min each on 4 vCPUs (Intel Xeon).", "UppASD, classical Heisenberg Monte Carlo temperature scan with the model's ground state (4 spins and 12 couplings per cell, supercells of some thousands of spins): 1.9 min on 16 vCPUs (AMD EPYC).", "Together these used 2.7 vCPU-hours."]}}